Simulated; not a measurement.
{"material": "amorphous C₅₈H₃₇Si₅ at 2.459 g/cm³", "family": "covalent amorphous films", "design": {"base": "C", "second": "Si", "second_percent": 5, "third": "H", "third_percent": 37, "fourth": null, "fourth_percent": 0, "packing": 98}, "nominal_atomic_percent": {"C": 58.0, "H": 37.0, "Si": 5.0}, "method": "One cell of this glass, which learned potentials quenched from the melt and DFT then relaxed. One cell's values scatter about the glass's. Springs hindered gas molecules from forming while it was hot, and where there is Si they also hinder any O from bonding to C or H. The density is an input. So fast a quench leaves far more dangling bonds than a real film has, and the composition may really crystallise or unmix. VASP then calculated the cells in r²SCAN+rVV10 at one k-point, without spin. A cell counts as relaxed if no force is over 0.15 eV/Å. A learned potential proposes how the ions follow a strain or a field, and directions in which it slides are pinned. That can leave one cell's modulus a fifth too high. The moduli are Voigt's averages, an upper bound. Neighbours are counted within 0.4 Å of the sum of their covalent radii but not across four-membered rings, and their means are over the atoms other than hydrogen. The mean bond length averages each kind of bond's median, and leaves out bonds to hydrogen. The formation energy is from the elements' crystals and molecules, whose runs had their own cutoff and k-meshes, with no correction. The electrons' responses are plain r²SCAN's. The spectrum is of independent electrons on a finer mesh, with the empty bands raised by HSE06's shift. The index is at 633 nm, from ε∞ in a finite field, with that spectrum's dispersion. A defect's absorption can pull a cell's index below √ε∞.", "check_against_measurements": {"summary": "Against measurements on deposited films, at their measured densities, this method's mean error, and its root-mean-square error in a change, were: Young's modulus 15% high and 31% (9 cases, and 4 with no value); index 31% high and 76% (10 cases, and 7 with no value); dielectric constant κ 4% low and 23% (13 cases, and 1 with no value). Over amorphous materials of all sorts, they were 1% high and 2% for 50 bond lengths, and 1% high and 13% for 53 coordination numbers. The index did no better than predicting no change. No formation energy or thermal conductivity was compared.", "properties": {"Young's modulus": {"bar": "missed, with an error in a change of 31%, against a bar of 22% and 143% for predicting no change", "least_change_taken_as_resolved": "37%"}, "dielectric constant κ": {"bar": "missed, with an error in a change of 23%, against a bar of 15% and 40% for predicting no change", "least_change_taken_as_resolved": "27%"}, "mean bond length": {"bar": "missed, with an error in a change of 2.7% among films, against a bar of 2% and 22% for predicting no change", "least_change_taken_as_resolved": "4%"}, "mean coordination number": {"bar": "missed, with an error in a change of 13% (15% among films), against a bar of 10% and 69% for predicting no change", "least_change_taken_as_resolved": "17%"}}, "failed": {"refractive index": "an error in a change of 76%, against a bar of 3.5% and 18% for predicting no change"}}, "atoms_in_the_cell": {"C": 78, "H": 50, "Si": 7}, "density_g_per_cm3": 2.459, "youngs_modulus_gpa": 300.738, "mean_coordination": 3.812, "mean_bond_length_angstrom": 1.591, "formation_energy_ev_per_atom": 0.293, "pressure_gpa": 15.994, "bulk_modulus_gpa": 207.492, "shear_modulus_gpa": 119.489, "hse06_gap_between_levels_at_gamma_ev": 0.569, "failures": ["It gave no response to a field. Its ε∞ was very uneven or far too large, as a level in the gap can make it, and is left out."], "structure_from_the_learned_potential": {"cubic_cell_side_angstrom": 9.281, "positions_angstrom": {"C": [[6.783, 6.888, 4.063], [5.97, 8.398, 1.814], [9.058, 2.886, 5.956], [2.224, 2.322, 5.701], [2.325, 6.705, 3.564], [2.438, 0.598, 8.525], [3.565, 2.939, 8.047], [7.859, 2.172, 6.588], [0.787, 8.568, 2.546], [6.695, 0.89, 3.157], [2.909, 5.807, 2.432], [4.1, 5.569, 7.612], [8.337, 5.37, 7.21], [6.88, 5.51, 7.449], [4.77, 5.399, 3.957], [9.125, 2.57, 4.45], [1.775, 3.308, 2.74], [5.398, 7.038, 2.095], [8.825, 4.448, 6.058], [7.457, 8.243, 2.091], [4.859, 0.791, 8.802], [0.591, 3.701, 3.728], [9.192, 2.111, 8.757], [4.349, 7.604, 5.859], [3.329, 4.286, 7.283], [2.677, 6.194, 5.007], [6.636, 0.04, 7.069], [3.929, 7.884, 8.818], [7.106, 5.545, 0.616], [3.999, 1.137, 4.381], [5.282, 6.847, 3.622], [1.084, 2.485, 6.62], [4.673, 9.261, 3.928], [9.245, 7.139, 8.53], [9.19, 0.589, 9.043], [3.012, 1.075, 5.472], [6.119, 0.777, 8.259], [6.776, 1.978, 8.794], [7.824, 0.155, 2.858], [6.259, 5.857, 6.266], [6.549, 2.73, 6.057], [1.126, 2.405, 7.974], [3.816, 4.759, 3.001], [8.634, 3.899, 1.14], [4.198, 2.39, 3.603], [7.86, 4.065, 2.418], [0.825, 7.184, 3.481], [2.069, 0.086, 2.283], [0.42, 1.212, 4.151], [2.349, 2.133, 8.734], [7.921, 2.525, 8.052], [0.256, 5.916, 1.484], [7.842, 0.667, 6.382], [3.754, 9.276, 8.824], [6.294, 5.547, 8.724], [1.029, 7.947, 7.887], [4.842, 5.489, 8.908], [6.627, 6.167, 1.89], [2.76, 3.401, 5.041], [8.582, 5.235, 0.497], [9.036, 6.185, 2.854], [6.649, 4.733, 1.883], [9.091, 2.694, 0.835], [4.01, 5.442, 5.231], [1.19, 9.096, 8.859], [9.149, 5.621, 8.428], [4.691, 7.959, 4.443], [4.818, 6.156, 6.309], [8.124, 4.995, 4.864], [5.457, 0.273, 2.655], [7.616, 6.872, 2.779], [0.314, 7.562, 4.831], [7.076, 5.854, 5.073], [9.15, 0.29, 3.143], [8.74, 4.777, 3.502], [3.079, 3.474, 3.593], [2.873, 7.326, 5.972], [3.714, 4.13, 5.836]], "H": [[0.83, 8.303, 6.883], [8.776, 0.219, 6.695], [1.88, 5.537, 5.334], [4.605, 4.509, 0.116], [2.432, 0.491, 7.436], [7.725, 0.449, 5.324], [8.406, 0.106, 8.482], [7.576, 3.08, 2.749], [3.905, 2.269, 7.257], [3.542, 0.776, 6.381], [5.778, 4.12, 1.786], [4.956, 7.678, 8.51], [8.844, 0.504, 0.789], [0.438, 0.68, 5.1], [2.194, 4.305, 0.289], [2.226, 7.337, 0.884], [7.871, 3.598, 8.125], [6.168, 3.482, 6.738], [7.036, 1.807, 0.569], [8.949, 1.984, 1.64], [6.668, 3.248, 5.11], [4.615, 8.389, 6.544], [0.849, 8.408, 5.207], [2.568, 0.314, 3.221], [8.516, 6.307, 6.673], [5.646, 4.768, 4.08], [1.213, 4.151, 4.507], [8.569, 7.873, 4.803], [2.814, 8.793, 1.737], [5.797, 1.957, 5.921], [2.252, 4.48, 7.317], [0.845, 5.168, 8.321], [8.236, 7.541, 8.397], [7.954, 8.18, 1.123], [5.85, 0.056, 6.32], [6.644, 1.716, 3.834], [0.416, 6.761, 5.546], [6.791, 8.251, 7.254], [5.095, 2.926, 3.937], [2.209, 5.982, 8.85], [8.098, 2.587, 4.139], [2.333, 0.254, 5.29], [6.914, 7.845, 4.57], [5.866, 8.64, 0.766], [0.574, 4.811, 5.988], [2.865, 7.651, 3.521], [2.297, 8.183, 5.74], [4.325, 4.3, 2.155], [4.632, 3.549, 5.828], [1.454, 1.371, 3.923]], "Si": [[2.185, 1.898, 1.484], [1.705, 4.786, 1.576], [5.023, 2.608, 9.167], [2.684, 6.927, 7.795], [4.474, 1.73, 1.88], [0.77, 7.657, 0.867], [3.957, 6.618, 1.017]]}}, "structure_relaxed_by_dft": {"cubic_cell_side_angstrom": 9.281, "positions_angstrom": {"C": [[6.781, 6.874, 4.016], [5.957, 8.339, 1.771], [9.047, 2.878, 5.949], [2.231, 2.274, 5.658], [2.285, 6.696, 3.645], [2.487, 0.568, 8.522], [3.553, 2.902, 8.023], [7.825, 2.203, 6.603], [0.779, 8.554, 2.581], [6.68, 0.914, 3.032], [2.839, 5.758, 2.549], [4.13, 5.523, 7.599], [8.426, 5.383, 7.171], [6.973, 5.556, 7.388], [4.756, 5.355, 3.958], [9.089, 2.57, 4.449], [1.784, 3.252, 2.739], [5.353, 6.983, 2.058], [8.851, 4.428, 6.026], [7.447, 8.205, 2.044], [4.865, 0.863, 9.05], [0.591, 3.687, 3.71], [9.204, 2.073, 8.736], [4.404, 7.585, 5.848], [3.28, 4.256, 7.275], [2.665, 6.226, 5.073], [6.486, 0.203, 7.197], [4.033, 7.903, 8.865], [7.142, 5.484, 0.592], [4.044, 1.107, 4.317], [5.273, 6.789, 3.585], [1.101, 2.463, 6.608], [4.689, 9.209, 3.876], [9.217, 7.135, 8.553], [9.19, 0.549, 8.969], [2.943, 1.013, 5.32], [6.089, 0.941, 8.444], [6.789, 2.125, 8.91], [7.805, 0.139, 2.797], [6.303, 5.863, 6.25], [6.52, 2.794, 6.073], [1.127, 2.344, 7.943], [3.801, 4.71, 3.018], [8.704, 3.859, 1.146], [4.195, 2.298, 3.501], [7.889, 4.03, 2.398], [0.804, 7.194, 3.51], [2.033, 0.14, 2.304], [0.346, 1.202, 4.164], [2.355, 2.081, 8.712], [7.933, 2.556, 8.076], [0.289, 5.909, 1.47], [7.686, 0.703, 6.389], [3.799, 0.005, 8.894], [6.353, 5.449, 8.667], [1.096, 7.856, 7.932], [4.995, 5.255, 8.719], [6.609, 6.119, 1.844], [2.778, 3.345, 5.006], [8.627, 5.202, 0.489], [9.034, 6.179, 2.844], [6.678, 4.678, 1.832], [9.176, 2.639, 0.836], [3.991, 5.436, 5.228], [1.241, 9.035, 8.899], [9.195, 5.62, 8.433], [4.703, 7.922, 4.399], [4.839, 6.122, 6.286], [8.132, 4.987, 4.833], [5.453, 0.241, 2.572], [7.608, 6.845, 2.734], [0.315, 7.58, 4.869], [7.106, 5.859, 5.026], [9.102, 0.276, 3.138], [8.747, 4.764, 3.471], [3.129, 3.382, 3.567], [2.941, 7.354, 6.036], [3.631, 4.14, 5.825]], "H": [[0.917, 8.199, 6.92], [8.598, 0.155, 6.61], [1.877, 5.569, 5.436], [4.518, 5.143, 0.43], [2.519, 0.449, 7.435], [7.461, 0.505, 5.338], [8.484, 0.095, 8.298], [7.59, 3.044, 2.733], [3.907, 2.226, 7.241], [3.458, 0.677, 6.23], [5.81, 4.051, 1.723], [5.076, 7.677, 8.645], [8.738, 0.437, 0.672], [0.377, 0.682, 5.119], [2.177, 4.263, 0.313], [2.294, 7.523, 1.179], [7.983, 3.632, 8.13], [6.142, 3.554, 6.747], [7.08, 2.033, 0.683], [8.971, 1.914, 1.622], [6.635, 3.273, 5.103], [4.74, 8.349, 6.521], [0.894, 8.411, 5.226], [2.522, 0.409, 3.229], [8.65, 6.295, 6.626], [5.621, 4.707, 4.112], [1.204, 4.168, 4.466], [8.571, 7.913, 4.875], [2.819, 8.88, 1.789], [5.752, 2.036, 5.943], [2.214, 4.468, 7.374], [0.932, 5.234, 8.351], [8.249, 7.531, 8.236], [7.939, 8.131, 1.07], [5.636, 0.283, 6.525], [6.621, 1.697, 3.764], [0.443, 6.78, 5.578], [6.589, 8.413, 7.415], [5.193, 2.756, 3.556], [2.667, 6.03, 0.008], [8.057, 2.617, 4.149], [2.305, 0.181, 5.044], [6.912, 7.847, 4.506], [5.861, 8.549, 0.72], [0.597, 4.788, 5.9], [2.836, 7.64, 3.57], [2.363, 8.225, 5.861], [4.295, 4.324, 2.123], [4.547, 3.533, 5.82], [1.37, 1.384, 3.921]], "Si": [[2.097, 1.895, 1.46], [1.697, 4.736, 1.618], [5.03, 2.879, 9.171], [2.824, 6.936, 7.862], [4.401, 1.616, 1.674], [0.72, 7.695, 0.894], [3.632, 6.784, 1.171]]}}, "run_times": ["melt and quenches on learned NEPs in LAMMPS, and an anneal on PET-MAD-S 1.6, 6 runs (134 to 136 atoms): 8,979 to 10,119 s each on 4 vCPUs (AMD EPYC).", "r²SCAN+rVV10 relaxation in VASP, 6 runs (134 to 136 atoms): 430 to 1,567 s each on 16 vCPUs (AMD EPYC, Intel Xeon).", "r²SCAN response to a field in VASP (135 atoms): 925 s on 16 vCPUs (Intel Xeon).", "r²SCAN+rVV10 force constants in VASP (135 atoms): 558 s on 16 vCPUs (Intel Xeon).", "r²SCAN+rVV10 elastic constants in VASP, 6 runs (134 to 136 atoms): 525 to 1,120 s each on 16 vCPUs (AMD EPYC, Intel Xeon).", "HSE06 levels in VASP, 4 runs (134 to 136 atoms): 105 to 432 s each on 16 vCPUs (AMD EPYC, Intel Xeon).", "r²SCAN optical spectrum in VASP, 4 runs (134 to 136 atoms): 303 to 414 s each on 16 vCPUs (AMD EPYC, Intel Xeon).", "r²SCAN response to a field in VASP, with no result, 3 runs: 42 to 67 s each on 16 vCPUs (AMD EPYC, Intel Xeon)."]}